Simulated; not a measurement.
{"formula": "CaIrSn3", "space_group": "I4mm", "property": "Bader charges", "method": {"name": "r²SCAN, with Bader's analysis of the density", "program": "our DFT code", "known_error": "In our tests on over 100 crystals, our DFT code's and VASP's mean charges of an element differed by 0.01 e in the median, and by about 0.3 e at most, in perchlorates, where our DFT code's match a calculation with all the electrons."}, "notes": ["Sites are numbered by element in the order of the structure's list, and are given only where an element's atoms differ by 0.05 e or more.", "A Bader charge is not an oxidation state: in a salt it's usually smaller, and in an alloy it also counts how the atoms share the space.", "Our own script averages the atoms' charges, and gives any maximum of the density on a bond between two like atoms of a non-metal or metalloid to those atoms.", "Electrons between the atoms, as in an electride, count as an atom's unless the density has a maximum there.", "The values leave out spin–orbit coupling."], "structure": {"cell": {"a": 4.769, "c": 11.053}, "sites": [["Ca", "2a", 0, 0, 0], ["Ir", "2a", 0, 0, 0.3478], ["Sn", "2a", 0, 0, 0.5759], ["Sn", "4b", 0, 0.5, 0.2497]], "relaxed_in": "r²SCAN", "starting_structure": "a calculated one from the Alexandria database"}, "values": {"mean_charges_e": {"Ca": 1.45, "Ir": -1.47, "Sn": 0.01}, "charges_of_unlike_sites_e": {"Sn1": -0.27, "Sn2": 0.15}, "mean_basin_volumes_Å3": {"Ca": 16.1, "Ir": 28.8, "Sn": 26.9}}, "ground_state": {"method": "r²SCAN", "program": "our DFT code", "energy_above_hull_meV_per_atom": 94, "magnetic_order": "none"}, "run_times": {"this_property": ["Our DFT code, r²SCAN single point with Bader charges (5 atoms, 864 k-points): 27 s on 4 vCPUs (Intel Xeon)."]}}